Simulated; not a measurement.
{"formula": "Sc3Au2In2", "space_group": "Cmmm", "property": "Bader charges", "method": {"name": "r²SCAN, with Bader's analysis of the density", "program": "our DFT code", "known_error": "In our tests on over 100 crystals, our DFT code's and VASP's mean charges of an element differed by 0.01 e in the median, and by about 0.3 e at most, in perchlorates, where our DFT code's match a calculation with all the electrons."}, "notes": ["Sites are numbered by element in the order of the structure's list, and are given only where an element's atoms differ by 0.05 e or more.", "A Bader charge is not an oxidation state: in a salt it's usually smaller, and in an alloy it also counts how the atoms share the space.", "Our own script averages the atoms' charges, and gives any maximum of the density on a bond between two like atoms of a non-metal or metalloid to those atoms.", "Electrons between the atoms, as in an electride, count as an atom's unless the density has a maximum there.", "The values leave out spin–orbit coupling.", "The remaining notes are on the crystal's structure and ground state.", "r²SCAN can give a metal moments that are too large, or that the real one lacks, and can choose the wrong order."], "structure": {"cell": {"a": 4.314, "b": 21.087, "c": 3.228}, "sites": [["Sc", "2a", 0, 0, 0], ["Sc", "4i", 0, 0.162, 0], ["Au", "4j", 0, 0.2898, 0.5], ["In", "4j", 0, 0.4229, 0.5]], "relaxed_in": "r²SCAN", "starting_structure": "a calculated one from the Alexandria database"}, "values": {"mean_charges_e": {"Sc": 1.47, "Au": -1.2, "In": -0.99}, "charges_of_unlike_sites_e": {"Sc1": 1.27, "Sc2": 1.57}, "mean_basin_volumes_Å3": {"Sc": 12.7, "Au": 24.5, "In": 29.8}}, "ground_state": {"method": "r²SCAN", "program": "our DFT code", "energy_above_hull_meV_per_atom": 87, "magnetic_order": "antiferromagnetic"}, "run_times": {"this_property": ["Our DFT code, r²SCAN single point with Bader charges (14 atoms, 312 k-points, spin-polarised): 82 s on 16 vCPUs (Intel Xeon)."]}}